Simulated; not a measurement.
{"formula": "AgI", "space_group": "P6_3mc", "property": "the band gap in the modified Becke–Johnson potential, a semilocal stand-in for a hybrid", "method": {"name": "the mBJ potential, starting from the crystal as relaxed in r²SCAN+rVV10", "program": "VASP 6.6.1", "run_in": "mBJ", "in_general": "Tran and Blaha's potential (2009) is made for gaps. It is self-consistent on the ground state's structure and magnetic order, without spin–orbit coupling. In our tests against measured gaps, it erred by 0.2 eV without bias for 29 common s–p semiconductors, where r²SCAN was 0.55 too low. mBJ averaged 0.7 too low for wide-gap insulators, 0.4 for empty d shells and 1.3 for copper(I). Open d shells can be far off. VASP gives the potential and its levels, and our own scripts find the band edges.", "caveats": ["The authors of mBJ fitted its two parameters to the measured band gaps of 23 solids, and this crystal may have been among them."]}, "values": {"band_gap_in_mBJ_in_eV": 2.83, "excess_of_the_least_direct_gap_over_the_band_gap_in_mBJ_in_eV": 0}, "structure": {"cell": {"a": 4.605, "c": 7.538}, "sites": [["Ag", "2b", "1/3", "2/3", 0], ["I", "2b", "1/3", "2/3", 0.3742]], "relaxed_in": "r²SCAN+rVV10", "starting_structure": "a measured one from the Crystallography Open Database"}, "notes_on_the_results": {"notes": ["Band gap in mBJ, by VASP, on the structure that r²SCAN+rVV10 gave: 2.83 eV, direct, at Γ.", "The potential's strength c, which follows from the cell's mean of |∇ρ|/ρ, is 1.29. Becke and Johnson's own potential has c = 1.", "Band gap in r²SCAN+rVV10 itself, by our DFT code in the ground state: 1.79 eV, direct, at Γ."]}, "run_times": {"this_calculation": ["VASP, mBJ ground state and band-edge search (4 atoms, 75 k-points): 61 s on 16 vCPUs (Intel Xeon)."]}}